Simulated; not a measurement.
{"formula": "CaAl2Se4", "space_group": "Cccm", "property": "lattice thermal conductivity", "of": {"temperature_K": 300}, "method": {"name": "the phonons' Boltzmann equation with three-phonon, four-phonon and isotope scattering, and wave-like tunnelling between branches, on forces from r²SCAN+rVV10", "program": "The DFT code, phono3py 4.13 and FourPhonon 1.3, with our own scripts for the force constants", "known_error": "In our test of r²SCAN near 300 K on 44 crystals that are bonded in three dimensions, it lay typically 13% above single crystals' measured values and 50% above polycrystals', and one in ten was off by a factor of 2."}, "notes": ["The crystal is taken as perfectly ordered, and any mixing of its elements on one kind of site, as in a solid solution, would usually lower the conductivity, and greatly if their masses differ widely.", "The conductivity is a mean over directions, for the perfect lattice as it is at 0 K, whether or not that survives to this temperature.", "The force constants were fitted to the forces in 100 randomly displaced supercells, with Born charges found by perturbation theory with r²SCAN.", "The strongest bonds set the cubic forces' share, which says little of a loosely held atom.", "The carriers' medians are weighted by the heat that each mode carries, and that of the free path needn't be the product of the other two. These medians follow whichever modes still carry the heat, so more scattering can raise them.", "The carriers' speed along a direction is only its part that way, and the figures that name no direction are of the mean.", "Branches are counted from the lowest at each wavevector.", "The phonons' mesh has 550 wavevectors, and a listed mode's share of the heat is that of all its equivalent wavevectors together. The modes nearest Γ also stand for the longer waves that the mesh misses, so their shares, and those of the lowest frequencies, depend on the mesh.", "Tunnelling between branches is in the conductivity, and is left out of the shares of the heat and of the medians.", "An element's sites are numbered in the order in which the structure lists them.", "Wavevectors q are in the reciprocal axes of the conventional cell.", "The remaining notes are on the crystal's structure and ground state.", "The gap in r²SCAN+rVV10 is typically 20 to 30% too narrow, by our tests."], "caution": "The crystal's structure or ground state is in some doubt; see the notes after the results.", "structure": {"cell": {"a": 6.209, "b": 10.594, "c": 10.605}, "sites": [["Ca", "4a", 0, 0, 0.25], ["Al", "8l", 0.0013, 0.2613, 0], ["Se", "8k", 0.25, 0.25, 0.1724], ["Se", "8l", 0.2327, 0.9215, 0]], "relaxed_in": "r²SCAN+rVV10", "starting_structure": "a calculated one from the Materials Project"}, "values": {"conductivity_W_per_m_K": 2.3, "conductivity_by_axis_W_per_m_K": {"a": 3.9, "b": 1.5, "c": 1.6}, "isotopically_pure_conductivity_W_per_m_K": 2.4, "conductivity_in_100_nm_grains_W_per_m_K": 1.8, "conductivity_by_axis_within_one_100_nm_grain_W_per_m_K": {"a": 3.0, "b": 1.2, "c": 1.2}, "frequency_below_which_heat_is_carried_in_100_nm_grains_cm-1": {"50%": 66, "90%": 336}, "percent_of_heat_by_the_lowest_three_branches_in_100_nm_grains": 42, "lattice_thermal_diffusivity_mm2_per_s": 1.5, "isochoric_heat_capacity_MJ_per_m3_K": 1.52, "heat_carriers": {"median_free_path_nm": 15, "median_speed_km_per_s": 2.3, "median_lifetime_ps": 6.5, "percent_of_heat_capacity_that_carries_half_the_heat": 1.6}, "heat_carriers_along_the_best_direction": {"median_speed_km_per_s": 1.8, "median_lifetime_ps": 6.2, "percent_of_heat_capacity_that_carries_half_the_heat": 1.3}, "heat_carriers_along_the_worst_direction": {"median_speed_km_per_s": 1.6, "median_lifetime_ps": 6.0, "percent_of_heat_capacity_that_carries_half_the_heat": 0.83}, "frequency_below_which_heat_is_carried_cm-1": {"50%": 54, "90%": 172}, "percent_of_heat_by_frequency_cm-1": {"0 to 50": 46, "50 to 100": 31, "100 to 150": 11, "150 to 200": 3, "200 to 250": 1, "250 to 300": 0, "300 to 350": 2, "350 to 400": 3, "over 400": 3}, "percent_of_heat_by_branch": {"1": 14, "2": 19, "3": 19, "4": 7, "5": 7, "6": 3, "7 to 42": 31}, "modes_that_carry_the_most_heat": [{"branch": 3, "at": "q = (1/11, 0, 0)", "equivalent_wavevectors": 2, "frequency_cm-1": 27, "speed_km_per_s": 5.4, "lifetime_ps": 80, "percent_of_heat": 6.6}, {"branch": 1, "at": "q = (1/11, 0, 0)", "equivalent_wavevectors": 2, "frequency_cm-1": 13, "speed_km_per_s": 2.5, "lifetime_ps": 130, "percent_of_heat": 2.4}, {"branch": 2, "at": "q = (0, 0, 1/5)", "equivalent_wavevectors": 2, "frequency_cm-1": 16, "speed_km_per_s": 2.5, "lifetime_ps": 88, "percent_of_heat": 2.3}, {"branch": 3, "at": "q = (1/11, 0, 1/5)", "equivalent_wavevectors": 4, "frequency_cm-1": 35, "speed_km_per_s": 4.4, "lifetime_ps": 17, "percent_of_heat": 2.2}, {"branch": 2, "at": "q = (1/11, 0, 1/5)", "equivalent_wavevectors": 4, "frequency_cm-1": 23, "speed_km_per_s": 2.8, "lifetime_ps": 40, "percent_of_heat": 2.0}, {"branch": 2, "at": "q = (1/11, 1/5, 0)", "equivalent_wavevectors": 4, "frequency_cm-1": 23, "speed_km_per_s": 2.8, "lifetime_ps": 36, "percent_of_heat": 1.8}, {"branch": 3, "at": "q = (1/11, 1/5, 0)", "equivalent_wavevectors": 4, "frequency_cm-1": 35, "speed_km_per_s": 4.5, "lifetime_ps": 11, "percent_of_heat": 1.4}, {"branch": 3, "at": "q = (0, 0, 1/5)", "equivalent_wavevectors": 2, "frequency_cm-1": 26, "speed_km_per_s": 4.0, "lifetime_ps": 20, "percent_of_heat": 1.4}], "heat_capacity_weighted_anharmonic_linewidth_percent_of_frequency": 1.9, "cubic_forces_at_classical_thermal_displacements_percent_of_harmonic": 16, "four_phonon_percent_of_heat_carrying_phonons_scattering": 10, "tunnelling_percent_of_conductivity": 7}, "ground_state": {"method": "r²SCAN+rVV10", "program": "dft", "energy_above_hull_meV_per_atom": 6, "magnetic_order": "none"}, "notes_on_the_results": {"notes": ["The conductivity would be 12% higher without four-phonon scattering, and unchanged in the relaxation-time approximation.", "Our own correction for the longest sound waves, which phono3py's mesh samples poorly, gives 10% of the conductivity.", "The grains' walls are taken to scatter every phonon. The conductivity in grains includes 0.17 W/(m K) of tunnelling, which was calculated again with the walls' scattering added to the modes' widths. The values by axis within one grain include tunnelling.", "Tunnelling isn't calculated again for the mean values without four-phonon scattering and with one isotope of each element, but is held at 0.17 W/(m K).", "By the fitted force constants, the lowest optical mode at Γ is 47 cm⁻¹, moving the atoms mostly along b, with 85% of its kinetic energy on Se (46% on Se2 and 39% on Se1) and 14% on Al; and the lowest mode of the waves that double the cell, at q = (0, 0, 1/2), is 27 cm⁻¹, moving the atoms mostly along b, with 80% of its kinetic energy on Se (40% on Se2 and 39% on Se1) and 13% on Al. Under 40 cm⁻¹ the fit can be off by tens of cm⁻¹, and can hide a weak instability. A mode can be low because its atoms are heavy, so these shares needn't show which atom is held most loosely.", "A separate calculation of its harmonic spectrum, by frozen waves, found no imaginary mode at its own wavevectors.", "The remaining notes are on the crystal's structure and ground state.", "The crystal lies 6 meV per atom above another structure of this formula, one from OQMD in space group Fddd."]}, "run_times": {"this_property": ["Drawing of randomly displaced supercells: 1 s on 4 vCPUs (Intel Xeon).", "r²SCAN+rVV10 single point, 104 runs: from 7 s (42 atoms, 6 k-points) to 36 s (70 atoms, 12 k-points) on 16 vCPUs (AMD EPYC), summing to 29 min.", "r²SCAN DFPT permittivity and Born charges with their ground state (14 atoms, 32 k-points, further k-points of its own for the field's response): 71 s on 4 vCPUs (Intel Xeon Platinum 8259CL).", "phono3py and FourPhonon, phonon Boltzmann transport with three-phonon scattering and randomly sampled four-phonon processes, after a fit of force constants to given forces (14 atoms, 550 three-phonon q-points): 4.7 min on 16 vCPUs (AMD EPYC).", "Together these used 9.2 vCPU-hours."]}}